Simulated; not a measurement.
{"formula": "Tl4GeSe4", "space_group": "C2/c", "property": "spin–orbit splittings at the band edges", "method": {"name": "r²SCAN with spin–orbit coupling", "program": "dft", "known_error": "In our tests on 11 semiconductors with no atom heavier than tellurium, r²SCAN's split-off energies were typically 5% under the measured ones (in Carrier and Wei, arXiv:cond-mat/0403409), while its gaps are usually too narrow, and its spin splittings have had only one test against measurement (Sakano et al., arXiv:1205.3005)."}, "notes": ["The bands, and so the gap, were made self-consistent with spin–orbit coupling, with no atom moved.", "The crystal has an inversion, which with time reversal keeps every level twofold, so no band's spins are split.", "Coordinates of k are in the reciprocal axes of the conventional cell.", "The remaining notes are on the crystal's structure and ground state.", "The gap in r²SCAN+rVV10 is typically 20 to 30% too narrow, by our tests.", "With spin–orbit coupling a gap in r²SCAN+rVV10 is usually too narrow, so it needn't be nearer the real one than the gap without."], "caution": "The crystal's structure or ground state is in some doubt; see the notes after the results.", "structure": {"cell": {"a": 11.704, "b": 7.328, "c": 24.921, "beta": 99.88}, "sites": [["Tl", "4a", 0, 0, 0], ["Tl", "4e", 0, 0.169, 0.25], ["Tl", "8f", 0.1089, 0.2193, 0.8205], ["Tl", "8f", 0.192, 0.4602, 0.5016], ["Tl", "8f", 0.1902, 0.1307, 0.6645], ["Ge", "8f", 0.0621, 0.3772, 0.1239], ["Se", "8f", 0.0145, 0.3459, 0.5753], ["Se", "8f", 0.1042, 0.1911, 0.3811], ["Se", "8f", 0.1537, 0.4575, 0.2128], ["Se", "8f", 0.1989, 0.2181, 0.0822]], "relaxed_in": "r²SCAN+rVV10", "starting_structure": "a calculated one from the Materials Project"}, "values": {"r²SCAN_gap_without_the_coupling_eV": 1.27, "r²SCAN_gap_with_the_coupling_eV": 1.15, "valence_top_at": "zone-boundary point k = (1, 0, 0)", "conduction_bottom_at": "zone-boundary point k = (1, 0, 0)", "valence_spin_splitting_meV": 0, "valence_spin_splitting_coefficient_α_eV_Å": 0, "conduction_spin_splitting_meV": 0, "conduction_spin_splitting_coefficient_α_eV_Å": 0}, "measured": ["Measured on Tl4GeSe4 (monoclinic): band gap 1.6 eV."], "ground_state": {"method": "r²SCAN+rVV10", "program": "dft", "energy_above_hull_meV_per_atom": 0, "magnetic_order": "none"}, "notes_on_the_results": {"notes": ["Without the coupling, neither edge is a threefold level that lies clear of the other bands, so no split-off energy is given.", "The remaining notes are on the crystal's structure and ground state.", "The ground state's band edges weren't searched for again with spin–orbit coupling, so its gap with that may be too wide."]}, "run_times": {"this_property": ["r²SCAN single point (36 atoms, 12 k-points): 30 s on 4 vCPUs (Intel Xeon).", "r²SCAN single point (36 atoms, 48 k-points): 35 s on 16 vCPUs (Intel Xeon).", "r²SCAN single point with band energies, 2 runs (36 atoms, 12 k-points): 19 s (bands at 11 k-points) and 35 s (bands at 39 k-points) on 16 vCPUs (Intel Xeon).", "r²SCAN+SOC single point with band energies (36 atoms, 12 k-points, with a search for the band edges over many further k-points): 49 s on 16 vCPUs (AMD EPYC).", "Together these used 39 vCPU-minutes."]}}